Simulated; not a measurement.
{"film": "amorphous InGaZnO₄", "defect": "an oxygen vacancy", "method": "Plane-wave PAW DFT in VASP 6.6.1, with the potentials In_d, Ga_d_GW, Zn, O and H, at 450 eV, in a periodic amorphous cell of about 72 metal atoms, made self-consistent at the one k-point (¼, ¼, ¼). Each run begins with a rough one in PBEsol, which in a charged cell gives a BRMIX warning, as it starts from neutral atoms. Every run is a single point at a structure that r²SCAN relaxed in our DFT code, in a cell that a learned potential had quenched. A defect's structure is a minimum from a search about one site. It needn't be the lowest there, nor its charge the stable one. The cell has one defect for about 100 O, and a uniform background cancels any charge. Its O are matched to the perfect film's by the least movement, which also names any vacant site, and a distance from the defect is from the nearest of that site and its H. The O K edge is the absorption of X-rays by one O's 1s electron, in the dipole approximation, as the mean of three polarisations. The cell is made self-consistent, without spin, with a whole 1s electron or half of one taken from that O and from the cell, in the meta-GGA r²SCAN or LAK. With that density held, the empty levels are found at four special k-points. A line's energy is its level, plus the cost in total energy of the whole hole in the same functional, plus one constant for each method, which puts crystalline ZnO's highest peak at 537.6 eV, the median of seven published spectra, which span 1.1 eV. Lines are Gaussians, 1 eV wide at half height, and there are no vibrations or excitations of a second electron. Everything is for 528 to 548 eV. The edge is where the cross-section first reaches 0.25 Mb, the mean energy is weighted by it, and a peak is a maximum that stands out by 3% of the highest. An initial-state shift is the depth of r²SCAN's 1s level with no hole, less the mean in the perfect cell. For that, the levels of the half of the atoms that lie furthest from the defect are aligned with the perfect cell's. The O is the hydroxyl's, or at a vacancy the one within 4 Å whose level the vacancy changes most, up or down. It's compared with the O at the same site of the perfect film. A film's spectrum would be the mean over all its O. In, Ga and Zn count as bonded to O within 2.65, 2.35 and 2.5 Å, and to H within 2.45, 2.2 and 2.25, and H to O within 1.3.", "film's_making": "The film is modelled by 8 cubic, periodic and stoichiometric cells of 168 atoms, with no surface and no hydrogen of their own. A learned potential cooled each from a melt, at 10 K/ps from 1,900 to 700 K, at no pressure. r²SCAN relaxed the cells to zero pressure, though a cube keeps a shear stress of about 1 GPa, and aged them: it put a vacancy (neutral, and +2) or a proton at each O, or a hydride beside each metal atom, relaxed, undid that and relaxed again, and kept any form that was over 0.04 eV lower with no O–O or metal–metal bond. A wider search can still find lower ones. A sputtered or ALD film isn't made so, and its structure may differ.", "known_errors": "At three sites in r²SCAN with a whole hole, a 3×3×3 mesh in place of the four k-points changed the cross-section by 1% on average, and moved the edge and peaks by at most 0.1 eV, though a faint peak can come or go. No larger cell was tried, and no second code has repeated a spectrum.", "lab_check": "Six measured peaks of crystalline β-Ga₂O₃, In₂O₃ and Mg(OH)₂ were compared with our nearest ones. On the scale that we had fixed beforehand, from the highest peaks of ZnO and MgO, r²SCAN's with a whole hole were 1.0 eV off on average, or 30% of the peaks' spacing, which misses our bar of 15%. That matched different peaks of MgO, so after seeing the spectra we set the scale here on ZnO alone. On it the miss is 0.5 eV (15%) with a whole hole in either functional, which is no fresh test. Half a hole does as well on the oxides, but gives no separate first peak in the hydroxide. The heights weren't checked, and we found no measured spectrum of a film like these or of a defect.", "series": "O K edges: oxygen vacancies in amorphous InGaZnO₄", "cell": {"name": "cell 6, site 132", "atoms_with_no_defect": "In24 Ga24 Zn24 O96", "side_Å": 12.75, "film's_density_g/cm³": 5.84}, "charge": "0", "metals_about_the_vacant_site_in_the_perfect_film": "GaZn3", "atoms_within_4_Å_of_the_defect_or_described_below,_by_their_numbers_in_this_cell,_xyz_in_Å": "the vacant site: 0.00 0.00 0.00; Zn 63: -0.04 0.56 -1.57; Zn 71: -1.51 -0.88 -0.14; Ga 45: -0.64 1.51 0.80; Zn 55: 1.68 -1.81 0.94; O 112: -1.14 0.91 2.50; O 86: 1.64 1.31 2.06; O 132: -0.08 -0.90 -2.83; O 150: 0.25 3.08 0.20; O 98: 0.72 -1.58 2.57; O 75: -2.43 1.97 0.23; O 81: 1.24 1.97 -2.17; O 134: -1.44 -2.66 -1.05; O 117: -1.54 1.75 -2.28; O 93: 1.47 -2.81 -0.77; In 19: -1.39 -1.20 2.88; O 72: -2.72 -1.60 1.32; O 137: 3.32 -0.65 0.72; O 125: -3.20 -0.46 -1.22; Ga 34: 3.19 1.21 1.07; Ga 41: -3.11 1.38 -1.38; Zn 70: 2.92 0.92 -2.22; In 20: 1.65 -1.98 -2.90; O 76: 3.35 1.95 -0.61; Zn 54: 1.79 -0.15 3.50", "O": "atom 86", "is": "the most changed O within 4 Å", "neighbours_(and_how_many_O_each_metal_has)": "Ga at 1.84 Å (4 O), Zn at 1.93 Å (4 O), Zn at 2.05 Å (4 O)", "from_the_defect_Å": 2.95, "in_the_perfect_film": "Ga at 1.87 Å (4 O), Zn at 1.96 Å (4 O), Zn at 2.14 Å (4 O), Ga at 2.24 Å (5 O)", "moved_from_there_Å": 0.1, "initial-state_shift_in_r²SCAN_eV": -0.17, "of_which_the_change_from_the_perfect_film_eV": -0.34, "absorption_in_the_perfect_film": {"cross-section_in_Mb_at_every_0.5_eV_from_528_eV": {"r²SCAN, whole hole": "0.00 0.00 0.00 0.00 0.00 0.01 0.02 0.07 0.15 0.27 0.43 0.74 1.12 1.28 1.18 0.97 0.88 0.88 0.83 0.79 0.81 0.83 0.82 0.78 0.62 0.48 0.45 0.39 0.30 0.26 0.25 0.30 0.36 0.35 0.30 0.26 0.24 0.25 0.27 0.31 0.35", "r²SCAN, half a hole": "0.00 0.00 0.00 0.00 0.00 0.02 0.05 0.11 0.18 0.25 0.40 0.65 0.92 1.09 1.13 1.08 1.06 1.06 1.06 1.04 1.02 1.01 1.07 1.04 0.86 0.77 0.66 0.50 0.37 0.31 0.33 0.40 0.45 0.41 0.34 0.29 0.28 0.29 0.33 0.36 0.37", "LAK, whole hole": "0.00 0.00 0.00 0.00 0.00 0.01 0.03 0.08 0.16 0.27 0.45 0.76 1.09 1.21 1.13 0.96 0.88 0.86 0.80 0.76 0.78 0.79 0.78 0.74 0.58 0.45 0.42 0.38 0.30 0.26 0.25 0.30 0.35 0.35 0.30 0.26 0.24 0.24 0.27 0.30 0.34"}, "peaks_in_eV_(and_Mb)": {"r²SCAN, whole hole": "534.5 (1.28), 538.4 (0.83), 544.2 (0.37)", "r²SCAN, half a hole": "534.9 (1.13), 539.2 (1.09), 544.0 (0.45)", "LAK, whole hole": "534.5 (1.21), 544.2 (0.36)"}, "edge_eV": {"r²SCAN, whole hole": 532.43, "r²SCAN, half a hole": 532.5, "LAK, whole hole": 532.4}, "mean_energy_eV": {"r²SCAN, whole hole": 538.27, "r²SCAN, half a hole": 538.6, "LAK, whole hole": 538.25}}, "absorption_with_the_defect": {"cross-section_in_Mb_at_every_0.5_eV_from_528_eV": {"r²SCAN, whole hole": "0.00 0.00 0.00 0.00 0.00 0.02 0.06 0.14 0.21 0.29 0.51 0.84 1.12 1.26 1.08 0.82 0.81 0.84 0.76 0.70 0.76 0.76 0.74 0.65 0.55 0.49 0.46 0.40 0.33 0.28 0.29 0.34 0.37 0.34 0.30 0.27 0.27 0.29 0.32 0.36 0.39", "r²SCAN, half a hole": "0.00 0.00 0.00 0.00 0.02 0.05 0.10 0.15 0.20 0.32 0.51 0.71 0.92 1.10 1.06 0.97 1.03 1.04 0.95 0.95 0.94 0.93 0.94 0.87 0.80 0.73 0.60 0.49 0.39 0.34 0.39 0.46 0.45 0.38 0.32 0.31 0.32 0.33 0.37 0.40 0.41", "LAK, whole hole": "0.00 0.00 0.00 0.00 0.00 0.02 0.07 0.14 0.21 0.30 0.53 0.84 1.10 1.22 1.03 0.80 0.80 0.82 0.74 0.69 0.72 0.73 0.70 0.62 0.52 0.46 0.44 0.39 0.33 0.28 0.29 0.34 0.37 0.34 0.30 0.27 0.27 0.29 0.31 0.35 0.38"}, "peaks_in_eV_(and_Mb)": {"r²SCAN, whole hole": "534.5 (1.26), 536.4 (0.85), 538.3 (0.77), 543.9 (0.37)", "r²SCAN, half a hole": "534.6 (1.12), 536.3 (1.05), 543.7 (0.47)", "LAK, whole hole": "534.4 (1.22), 536.3 (0.83), 538.3 (0.73), 543.9 (0.37)"}, "edge_eV": {"r²SCAN, whole hole": 532.3, "r²SCAN, half a hole": 532.25, "LAK, whole hole": 532.28}, "mean_energy_eV": {"r²SCAN, whole hole": 538.32, "r²SCAN, half a hole": 538.6, "LAK, whole hole": 538.3}}, "change_from_the_perfect_film_eV": {"edge": {"r²SCAN, whole hole": -0.13, "r²SCAN, half a hole": -0.25, "LAK, whole hole": -0.13}, "mean energy": {"r²SCAN, whole hole": 0.05, "r²SCAN, half a hole": 0.0, "LAK, whole hole": 0.05}}, "run_times": ["r²SCAN ground state, with core levels and field gradients, in VASP, 2 runs (167 to 168 atoms): 497 to 971 s each on 16 vCPUs (AMD EPYC, Intel Xeon).", "r²SCAN single point with a core hole, and its absorption at that density, in VASP, 2 runs (167 to 168 atoms): 2,546 to 2,641 s each on 16 vCPUs (Intel Xeon).", "r²SCAN single point with half a core hole, and its absorption at that density, in VASP, 2 runs (167 to 168 atoms): 1,985 to 4,015 s each on 16 vCPUs (AMD EPYC, Intel Xeon).", "LAK single point with a core hole, and its absorption at that density, in VASP, 2 runs (167 to 168 atoms): 1,836 to 2,069 s each on 16 vCPUs (AMD EPYC).", "LAK ground state, with core levels and field gradients, in VASP, 2 runs (167 to 168 atoms): 847 to 997 s each on 16 vCPUs (AMD EPYC)."]}